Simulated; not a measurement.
{"formula": "Na2ZnO2", "space_group": "P2_1/c", "property": "electronic permittivity and Born charges", "method": {"name": "HSE06 perturbation theory, with the ions held, on the structure from r²SCAN", "program": "dft", "known_error": "In our tests of HSE06 on 19 crystals without moments, the electronic permittivity was typically 2% from the measured one, and at worst 35% too low."}, "notes": ["Those differ slightly, which adds to the error of any difference between the runs, and can by itself fail a check.", "The indices and the reflectance, at normal incidence, hold well below the gap and above the vibrations, and the polarisability is by Clausius and Mossotti's relation. A single permittivity is a mean over directions, and the single index and the reflectance follow from the mean electronic permittivity. The principal indices are listed lowest first, and the birefringence is their spread.", "Tensors have x along a and y in the plane of a and b, and a Born tensor is that of the atom at its site's listed position, with a row for each direction of the field. An element's sites are numbered in the structure's order.", "The structure's stability wasn't tested in HSE06.", "The remaining notes are on the crystal's structure and ground state.", "The gap of an oxide of Zn, Cd, In or tetravalent Sn in r²SCAN is often half the real one."], "caution": "Some of these results are doubtful; see the notes after them.", "values": {"electronic_permittivity": 3.01, "refractive_index": 1.74, "principal_refractive_indices": [1.718, 1.739, 1.75], "birefringence": 0.031, "reflectance_below_the_gap": 0.072, "electronic_polarisability_Å3_per_formula_unit": 6.2, "electronic_permittivity_tensor": [[3.01, 0, 0.05], [0, 3.02, 0], [0.05, 0, 3.0]], "born_charges_e": [{"site": "Na1", "mean": 1.01, "tensor": [[1.14, -0.01, 0.02], [-0.02, 0.95, -0.05], [0.01, 0.01, 0.95]]}, {"site": "Na2", "mean": 1.02, "tensor": [[0.94, 0.02, 0.01], [0, 1.07, -0.04], [0.01, -0.01, 1.05]]}, {"site": "Zn", "mean": 1.85, "tensor": [[1.76, 0.15, 0.1], [0.06, 1.9, -0.07], [0.13, -0.27, 1.9]]}, {"site": "O1", "mean": -1.86, "tensor": [[-2.17, 0.27, -0.18], [0.16, -1.74, 0.04], [-0.16, 0.01, -1.67]]}, {"site": "O2", "mean": -2.03, "tensor": [[-1.67, 0.35, 0.06], [0.53, -2.18, -0.41], [0.02, -0.32, -2.23]]}]}, "structure": {"cell": {"a": 7.701, "b": 5.951, "c": 5.67, "beta": 95.09}, "sites": [["Na", "4e", 0.0271, 0.2422, 0.0082], ["Na", "4e", 0.3256, 0.6472, 0.9333], ["Zn", "4e", 0.3647, 0.108, 0.8566], ["O", "4e", 0.1489, 0.5345, 0.2529], ["O", "4e", 0.4395, 0.1208, 0.2017]], "relaxed_in": "r²SCAN", "starting_structure": "a calculated one from the Materials Project"}, "ground_state": {"method": "r²SCAN", "program": "dft", "energy_above_hull_meV_per_atom": 0, "magnetic_order": "none"}, "notes_on_the_results": {"notes": ["The field's k-mesh was a little too coarse. So HSE06's response is corrected by two thirds of the change that r²SCAN shows from that mesh to a converged one, since HSE06's electronic permittivity changed by about that share in our tests. Uncorrected, the mean electronic permittivity is 3.00.", "The remaining notes are on the crystal's structure and ground state.", "Learned potentials relaxed some other structures of this formula and put them higher, and DFT didn't calculate them, so one may still be lower."]}, "run_times": {"this_property": ["HSE06 single point (20 atoms, 3×3×3 k-mesh): 14 s on 16 vCPUs (AMD EPYC).", "HSE06 DFPT permittivity and Born charges with their ground state (20 atoms, 3×3×3 k-mesh): 13 min on 16 vCPUs (AMD EPYC).", "r²SCAN DFPT permittivity and Born charges with their ground state (20 atoms, 3×3×3 k-mesh): 77 s on 16 vCPUs (AMD EPYC).", "r²SCAN DFPT permittivity and Born charges with their ground state (20 atoms, 60 k-points, further k-points of its own for the field's response): 31 s on 16 vCPUs (AMD EPYC).", "Together these used 4.1 vCPU-hours."]}}